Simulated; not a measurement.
{"formula": "Mg3Ir5Si2", "space_group": "P4/mbm", "property": "Bader charges", "method": {"name": "r²SCAN, with Bader's analysis of the density", "program": "our DFT code", "known_error": "In our tests on over 100 crystals, our DFT code's and VASP's mean charges of an element differed by 0.01 e in the median, and by about 0.3 e at most, in perchlorates, where our DFT code's match a calculation with all the electrons."}, "notes": ["Sites are numbered by element in the order of the structure's list, and are given only where an element's atoms differ by 0.05 e or more.", "A Bader charge is not an oxidation state: in a salt it's usually smaller, and in an alloy it also counts how the atoms share the space.", "Our own script averages the atoms' charges, and gives any maximum of the density on a bond between two like atoms of a non-metal or metalloid to those atoms.", "Electrons between the atoms, as in an electride, count as an atom's unless the density has a maximum there.", "The values leave out spin–orbit coupling."], "values": {"mean_charges_e": {"Mg": 1.65, "Ir": -1.65, "Si": 1.66}, "charges_of_unlike_sites_e": {"Mg1": 1.6, "Mg2": 1.67}, "mean_basin_volumes_Å3": {"Mg": 5.3, "Ir": 23.9, "Si": 7.3}}, "structure": {"cell": {"a": 9.642, "c": 3.222}, "sites": [["Mg", "2a", 0, 0, 0], ["Mg", "4g", 0.1723, 0.6723, 0], ["Ir", "2c", 0, 0.5, 0.5], ["Ir", "8j", 0.071, 0.2069, 0.5], ["Si", "4g", 0.3702, 0.8702, 0]], "relaxed_in": "r²SCAN", "starting_structure": "a calculated one from the Alexandria database"}, "ground_state": {"method": "r²SCAN", "program": "our DFT code", "energy_above_hull_meV_per_atom": 75, "magnetic_order": "none"}, "run_times": {"this_property": ["Our DFT code, r²SCAN single point with Bader charges (20 atoms, 288 k-points): 29 s on 16 vCPUs (AMD EPYC)."]}}